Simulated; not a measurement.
{"formula": "CoUO4", "space_group": "Imma", "property": "orbital make-up of the electronic states", "method": {"name": "r²SCAN+U (U = 2.3 eV on Co and 1 eV on uranium), with Löwdin's projections of the states", "program": "dft", "known_error": "We haven't tested it with a U on an f shell, and without a U another choice of orbitals often changes a share by 10 to 60% of itself, and typically moves a centre by 0.1 eV, or by 0.3 for an early metal's d and 0.7 for a metal's p."}, "notes": ["The DFT code projects the states on free atoms' orbitals, made orthogonal by Löwdin's method, and our own script averages over energy, so counts and shares are approximate.", "A shell's centre is the mean energy of the middle 80% of its filled states, over all its element's atoms, and its marks are the means around their 10% and 90% points. Its count includes its share of the bonds, so a formally empty shell has one too.", "What a shell has below the lowest energy that is counted, as in the 2s bands of N, O and F, is left out, so its count can be short.", "Energies are from the valence-band top, and states are counted down to −12 eV. A shell may have gaps between its marks, so its centre is a mean and needn't be a level. Weight in a distant band can pull a mark far out, and the centre too.", "The U lowers the filled states of the shell that it acts on and raises the empty ones, so these figures depend on its size.", "In reality the 5f states of U are much changed by spin–orbit coupling and by correlation, which are left out, so their figures are only a rough guide.", "The shares of the highest filled and the lowest empty state are means over any states that are degenerate with them. Those within 0.3 eV can differ, since a flatter band nearby can outweigh that state.", "The rest of the states lies in shells that aren't named, such as most elements' outer s, or in no orbital, as between the atoms. Most metals' empty p shells aren't projected on, so their neighbours' counts and shares take in part of that weight.", "The d shell of U is wide enough to take in part of the neighbours' states, so its weight in the filled states can be too high.", "The remaining notes are on the crystal's structure and ground state.", "In our tests on oxides, the gap in r²SCAN with a U missed measured ones by 0.5 eV on average, and was about as often too wide as too narrow.", "With spin–orbit coupling a gap in r²SCAN+U is usually too narrow, so it needn't be nearer the real one than the gap without.", "r²SCAN+U can choose the wrong magnetic order, or give one to a crystal that really has none."], "caution": "The crystal's structure or ground state is in some doubt; see the notes after the results.", "values": {"filled_shells": {"Co 3d": {"electrons_per_atom": 7.1, "centre_eV": -2.75, "lower_mark_eV": -5.2, "upper_mark_eV": -0.5}, "U 6d": {"electrons_per_atom": 1.6, "centre_eV": -4.14, "lower_mark_eV": -5.5, "upper_mark_eV": -2.0}, "U 5f": {"electrons_per_atom": 2.4, "centre_eV": -2.43, "lower_mark_eV": -4.3, "upper_mark_eV": -0.8}, "O 2p": {"electrons_per_atom": 4.6, "centre_eV": -3.02, "lower_mark_eV": -5.1, "upper_mark_eV": -1.2}}, "shares_within_0.3_eV_of_the_valence_band_top_percent": {"Co 3d": 43, "O 2p": 41, "U 5f": 10, "U 6d": 1, "the rest": 4}, "shares_within_0.3_eV_of_the_conduction_band_bottom_percent": {"U 5f": 97, "O 2p": 2, "Co 3d": 1, "the rest": 1}, "shares_of_the_highest_filled_state_percent": {"O 2p": 43, "Co 3d": 36, "U 5f": 16, "the rest": 5}, "shares_of_the_lowest_empty_state_percent": {"U 5f": 97, "O 2p": 2, "the rest": 1}}, "structure": {"cell": {"a": 6.504, "b": 6.984, "c": 6.519}, "sites": [["Co", "4a", 0, 0, 0], ["U", "4e", 0, 0.25, 0.4707], ["O", "8h", 0, 0.0216, 0.6953], ["O", "8i", 0.2006, 0.25, 0.028]], "relaxed_in": "r²SCAN+U (U = 2.3 eV on Co and 1 eV on uranium)", "starting_structure": "a measured one from the Crystallography Open Database"}, "ground_state": {"method": "r²SCAN+U", "program": "dft", "energy_above_hull_meV_per_atom": 10, "magnetic_order": "antiferromagnetic"}, "notes_on_the_results": {"notes": ["The remaining notes are on the crystal's structure and ground state.", "The electrons with a U may settle in several states, and this is the lowest that a search found in this cell."]}, "run_times": {"this_property": ["r²SCAN+U single point with density of states (24 atoms, 75 k-points, 600-point k-mesh for the density of states, spin-polarised): 2.4 min on 16 vCPUs (AMD EPYC)."]}}